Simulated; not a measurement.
{"film": "MoSi2", "face": "tetragonal MoSi₂(112)", "precursor": "Mo(PF3)6", "co_reactants": ["Si2Cl6", "H2"], "about": "A calculated cycle of thermal atomic layer deposition (ALD), in growth on one face of the film itself, so it says nothing of nucleation on another material. Its values are calculated, and use a measurement only where they say so. The precursor and the process may never have been tried, and volatility wasn't calculated. * marks an adsorbed species, (g) a gas and (s) a solid. Formulas show which atoms are joined, and no multiple bonds.", "caveat": "In rev-vdW-DF2's tests of this slab with Cl, CO and an adatom, a finer k-mesh than the energies' moved an energy of adsorption by up to 0.02 eV (1.8%), a wider cell (where the site was the same) by 0.03 eV (2.3%), and more held layers by 0.09 eV (7.4%), where the percentages are of those energies' mean size. Its outer atoms shift off their symmetric places, in patterns that lie within 0.02 eV a cell of one another. The film is taken to be this form of the crystal, though it may grow in another, or be amorphous.", "series": ["Thermal ALD on tetragonal MoSi₂(112) with Si2Cl6 and then H2, in which the metal's precursor changes", "Thermal ALD on tetragonal MoSi₂(112) from Mo(PF3)6, in which the co-reactant changes", "Thermal ALD from Mo(PF3)6 and Si2Cl6 and then H2, in which the film or its face changes"], "conditions": "Mo(PF3)6 at 10 Pa for 2 s, then Si2Cl6 at 100 Pa for 10 s, then H2 at 100 Pa for 10 s, each followed by 5 s in vacuum.", "method": {"slab": "The slab was cut from the crystal at rev-vdW-DF2's lattice (a = 3.215, c = 7.867 Å), and is 8.3 Å thick, with its lowest 57% of atoms held and Si outermost. In rev-vdW-DF2 it had the lowest surface energy of 19 endings of 9 low-index faces that aren't polar, each in its smallest cell, at chemical potentials midway between those of the film's equilibria with its two neighbouring solids.", "dft": "Plane-wave PAW DFT in our DFT code. Each adsorbed fragment and each step was calculated alone on a slab about 11 to 14 Å wide. Learned potentials proposed poses and paths, and rev-vdW-DF2 gave the structures and the adsorbates' harmonic vibrations. r²SCAN+rVV10, optB88-vdW and RPBE are single points on those. optB88-vdW is close kin to rev-vdW-DF2, so their agreement shows little. RPBE has no dispersion, and can leave a molecule unbound on those structures, which acts as a false barrier to its landing, so its kinetics means little for bulky precursors.", "network": "The steps were listed by rule: the loss of each ligand, the scissions of small fragments, chosen transfers of H and of ligands, and the ways to volatile products. A step outside that list may be faster. A metal complex or silane that any of our cycles doses is taken only in the pose in which it lands, even where a step makes it on the face. Some have a form that is lower by 0.2 to about 2 eV, so such a step can be far too slow.", "rates": "Harmonic transition-state theory, on the adsorbates' own modes less a saddle's lowest, with those under 50 cm⁻¹ raised to that, and ideal gases with their full entropy. There's no tunnelling, and equivalent paths count once. Diffusion and a molecule's landing in its adsorbed state are assumed to have no barrier. An atom joins or leaves a solid, with no barrier, as a bare adatom. On a flat face a lone one usually lies well above the solid, so the last ligand may leave more easily at a real step or island. A metal atom can also do so with one of the face's O, as at a kink, and in a further run with one halogen. Either can give etching, which may or may not be real. Where DFT's layers of a compound film's own elements, or of Al or Zn, gather into islands, atoms also pass straight between those and the solids, which can speed etching as well as growth, though a step's values are a lone adatom's. Other atoms first have to leave theirs.", "simulation": "Our own mean-field rate equations, with 15 sites a nm² and nothing fitted to measurements, ran from the clean face for up to 100 cycles. Residues can go on building up for thousands, so even a growth that isn't marked as still changing may later fall, or stop. By-products never return, one with a metal, Si or B but no C or H leaves no faster than its vapour pressure in that functional allows (where it isn't also a reactant, and the calculated solids and 100 Pa of O2 can make it up; RPBE's is often many powers of ten above the others', and can give false etching), and the face keeps its structure. In a cycle, residues stay on top and block the face, and a solid that their chemical potentials favour is only noted. The precursor was also run by itself, on the steps that all its cycles on this face share, and once more with its metal's carbides, nitrides, oxides and phosphides free to grow and one atomic layer of the film within reach. Any carbon of its own can also become graphite, with no barrier, in a third such run, and in no other. In those three its own O, and its N except on a nitride, are crowded as its other fragments are. No other solid has a surface of its own, so the model can miss the growth of an oxide that ends a real window. The cycles ended sooner only where they repeated exactly, or were very slow to integrate. Any others are marked as still changing if their deposit varied by over 5% plus 0.005 atoms a nm² in the last 30, unless they swing. A swing's mean can depend on the time steps. The metal and each calculated compound of the film's two elements can grow, with no barrier to nucleation or to mixing, though a bare metal atom reaches a compound only through its pure solid, and one atomic layer of the earlier film can react in each cycle, or in the whole of a reactant's run by itself. Many windows rest on that depth. Si or B that nothing takes up stays adsorbed, so its dose limits itself by assumption. Bare foreign adatoms that are under 1e-20 a site name no solid, unless the face also holds islands of them, or bare carbon chains.", "crowding": "A fragment's binding weakens as in DFT's layers of it, or of one with the same two or more atoms other than H, and steeply beyond the densest, which a small cell can make too sharp for a large ligand. Any other, and NH3, is raised by the layer's spreading pressure times its van der Waals footprint, and if it's volatile by at most its binding. Any attraction in DFT's layers is left out, unless single atoms gather into islands. A gas with a calculated vapour pressure counts as volatile above 1e-4 Pa, a sharp switch that can itself start or stop the growth. Only this cycle's own layers lend their curves, so another cycle on this face may crowd the same fragment differently. A molecule that may lie on top of the layer takes almost no room, so one that evaporates slowly can pile up past a layer. A metal complex's saddle is raised as its reactants are, and any other by the mean of its two sides. There are no hydrogen bonds between unlike species, so NH3 and H2O are hindered too much. In 5678 of our rev-vdW-DF2 calculations of a fragment or a saddle in a layer of another, made after this rule was chosen, the mean rise was 0.52 eV, and 0.80 eV by this rule, whose mean error was 0.50 eV (77% of the rises' mean size). 40% of those layers were of O, CO, Cl or F, and 75% on pure metals. A full layer can jam, since a step's products need their whole size in it, which can give a false lack of growth. Growth can be very sensitive to those sizes: making one residue 7% smaller cut one cycle's a hundredfold, and giving fragments that differ only in H their own sizes, in place of one, moved some onsets by over 200 K, in several functionals alike. The model also assumes that H crowds only H, that bare metal atoms crowd only each other, that a co-reactant's own O, N, halogen, Si, B, Al or Zn species crowd only each other (but for O beside a halide or oxide precursor), and that all the rest crowd each other. In DFT's layers those groups do crowd each other. The assumption stands in for a real layer's defects and for reactions on top of it, so the groups' amounts can add up to more than a real face holds. One further run has a single group."}, "checks_against_measurements": ["This model missed our pass mark against published processes (70% of each outcome right, and temperatures within 50 K, better than guessing their median and 75% in order). So did an earlier version, whose cases guided its changes. It ran at its own doses, on flat faces, and is fitted to no case, but wasn't built blind to any. Growth counted, self-limited or not, at any temperature that the paper tried, unless one foreign solid stayed favoured. The figures are rev-vdW-DF2's. Its new cases are too few for a pass. Of 6 processes that grew the metal, it grew it in 3, but all of those are just old cases with one more dose. In 6 that grew an oxide or a nitride, it grew no metal, but nothing else either. For 7 precursors, its temperatures of decomposition were a mean 219 K from the published ones (42% of the absolute temperature; +162 K with its sign), or 120 K (23%; +40 K) if their carbon can become graphite, against 85 K for guessing their median. Many of the published ones are only upper bounds, and one is disputed. On the old cases, which are no test of the changes, it grew the metal in 19 of the 24 that did (RPBE in 4, and rev-vdW-DF2 in 2 if every adsorbate crowds every other), and wrongly in 3 of the 11 that didn't. It was off by 78 K (16%; +58 K) in 18 lowest reported temperatures of growth, against 47 K for guessing, and by 267 K (50%; +255 K) in 8 of decomposition, or 126 K (24%; +37 K) with graphite, against 86 K. Temperatures outside 50 to 650 °C count as those ends, and without graphite 9 of the 15 precursors didn't decompose below 650 °C. Most of the processes that grew the metal burn the ligands of Ru, Rh or Ir, and none confirms the model's growth from a chloride, or of a silicide or an aluminide.", "Against the tabulated enthalpies of 26 whole reactions of 12 precursors (halides, carbonyls and RuO₄), for each molecule of precursor, the mean absolute error was 1.57 eV (47% of the mean size) in rev-vdW-DF2, 1.59 (47%) in r²SCAN+rVV10, 1.94 (57%) in optB88-vdW and 1.76 (52%) in RPBE. Every one was too far uphill in every method, so the methods' spread doesn't show this error. VASP repeated three of them in all but RPBE, and was a further 0.05 to 0.36 eV uphill (2% to 13% of the error). In rev-vdW-DF2, 93 differences between them of over 0.3 eV (5.1 on average) were 15% off, and 95% had the right sign. So rev-vdW-DF2 missed our pass mark (0.5 eV and 15%). For 3 that burn two precursors' ligands, the mean absolute error was 5.53 eV (8.9% of the mean size) in rev-vdW-DF2, 4.46 (7.1%) in r²SCAN+rVV10, 5.67 (9.1%) in optB88-vdW and 4.88 (7.8%) in RPBE. So rev-vdW-DF2 missed our pass mark (the same).", "Against 15 barriers of small molecules on Ru, Rh, Ir and NiAl, derived from measurements (three are those of functionals that match molecular beams, one of them RPBE), the mean absolute error was 0.41 eV (46% of the mean size) in rev-vdW-DF2, 0.50 (55%) in r²SCAN+rVV10, 0.35 (39%) in optB88-vdW and 0.16 (18%) in RPBE. On average rev-vdW-DF2 put the 7 from the gas 0.56 eV (77%) too low, the 5 splittings on the surface 0.29 eV (31%) too low and the 3 recombinations 0.28 eV (22%) too high. In rev-vdW-DF2, 29 differences between them of over 0.2 eV (0.87 on average) were 58% off, and 86% had the right sign. So rev-vdW-DF2 missed our pass mark (0.2 eV and 25%, with differences under 50% off and 85% right in sign). RPBE met it. Trends between faces are barely tested. No measured case had a halogen, a precursor or a large ligand, or was on Mo or a silicide.", "Against 9 binding energies of H, O and small molecules on Ru, Rh and Ir, derived from measurements, the mean absolute error was 0.33 eV (29% of the mean size) in rev-vdW-DF2, 0.49 (43%) in r²SCAN+rVV10, 0.33 (29%) in optB88-vdW and 0.29 (25%) in RPBE. In rev-vdW-DF2, all of them were too strong. RPBE's error is mostly that of NH₃ and two alkanes, which it binds too weakly or not at all. In rev-vdW-DF2, 7 differences between them of over 0.2 eV (0.61 on average) were 25% off, and 100% had the right sign. So rev-vdW-DF2 missed our pass mark (0.2 eV and 25%, with differences under 50% off and 85% right in sign). Trends between faces are barely tested. No measured case had a halogen, a precursor or a large ligand, or was on Mo or a compound."], "this_network": {"fragments": 65, "steps": {"with a saddle": 70, "with no saddle on their lowest proposed path": 4, "with an estimated top": 4, "dropped, since a fragment of theirs falls apart by itself": 2}, "layers": 11}, "how_steps_are_given": "Each functional's list is the reaction energy and the barrier (electronic, in eV), and log10 of the rate constant per second at 200, 300 and 400 °C. All are for the bare face, and count from reactants that lie apart, so crowding changes them. A rate is the constant times each reactant's coverage, and a landing's is for one site at its dose's pressure. The bonds and the prefactor are rev-vdW-DF2's, and the prefactor goes with the electronic barrier at 300 °C. The lists of fastest steps rank only scissions, chosen transfers and desorption, and not additions or most other reverse steps, which may be faster.", "cycle": {"simulation": "rev-vdW-DF2's at 400 °C", "outcome": "no growth of MoSi2", "route": "A closed route for one unit of film, which doesn't run at any useful rate. It's pieced together from the commonest steps in any of that simulation's cycles, with a preference for taking up a co-reactant and for ordinary by-products.", "net": {"reaction": "Mo(PF3)6(g) + Si2Cl6(g) + 3 H2(g) → MoSi2(s) + 6 PF3(g) + 6 HCl(g)", "electronic energy, and free energy at 200, 300 and 400 °C with each gas at 1 bar, in eV": {"rev-vdW-DF2": [5.99, 0.13, -1.0, -2.1], "r²SCAN+rVV10": [7.45, 1.59, 0.46, -0.65], "optB88-vdW": [6.69, 0.83, -0.29, -1.4], "RPBE": [4.46, -1.4, -2.53, -3.63]}, "agreement": "The functionals disagree on the sign at 300 °C, where they differ by up to 2.99 eV, or 279% of its mean size.", "by_other_methods": {"about": "Enthalpy at 298 K, partly from measurement. The gases and the solid's free atoms are in each method, in Gaussians, with rev-vdW-DF2's vibrations. The atoms condense by their elements' measured enthalpies of sublimation (CRC Handbook, 2000), and a compound forms from its elements in rev-vdW-DF2. It has no spin–orbit coupling, whose lowering of a heavy atom would put deposition further downhill. No rate or simulation uses it. Against the tabulated enthalpies of 12 reductions of gaseous halides and oxides by H₂, the mean absolute error was 0.46 eV (20% of the mean size) in ωB97M-V, 0.55 (23%) in ωB97M(2) and 0.35 (15%) in CCSD(T). So ωB97M-V missed our pass mark (0.5 eV and 15%). On the 26 reactions by which the slabs' methods were checked, the mean absolute error was 0.72 eV (21% of the mean size) in ωB97M-V, 0.85 (25%) in ωB97M(2) and 0.32 (9.4%) in CCSD(T). On the 3 that burn ligands, the mean absolute error was 1.68 eV (2.7% of the mean size) in ωB97M-V, 1.68 (2.7%) in ωB97M(2) and 0.32 (2.1%) in CCSD(T) (on the 1 that gave a value). No scored case had Rh or Ir.", "enthalpy_at_25_°C_eV": {"ωB97M-V": 5.19, "ωB97M(2)": 5.78}}}, "doses": [{"dose": "Mo(PF3)6", "sum": "Mo(PF3)6(g) + 2 Si* → MoSi2(s) + 6 PF3(g)", "steps": [{"step": "Mo(PF3)6(g) → Mo(PF3)6*", "rev-vdW-DF2": [-0.51, 0.0, 3.5, 2.9, 2.4], "r²SCAN+rVV10": [-0.64, 0.0, 3.5, 3.5, 3.4], "optB88-vdW": [-0.73, 0.0, 3.5, 3.5, 3.4], "RPBE": [0.34, 0.34, -5.5, -4.6, -3.9]}, {"step": "Mo(PF3)6* → Mo(PF3)5* + PF3*", "rev-vdW-DF2": [-0.23, 1.35, -1.1, 1.4, 3.1], "r²SCAN+rVV10": [-0.14, 1.48, -2.5, 0.2, 2.1], "optB88-vdW": [-0.24, 1.25, 0.0, 2.2, 3.9], "RPBE": [0.88, 1.63, -4.1, -1.1, 1.0], "bonds_at_the_saddle": "Mo–P 3.65 Å", "log10_prefactor": 13.2}, {"step": "Mo(PF3)5* → Mo(PF3)4* + PF3*", "rev-vdW-DF2": [-0.02, 1.31, 0.4, 2.8, 4.5], "r²SCAN+rVV10": [-0.2, 1.44, -1.0, 1.7, 3.5], "optB88-vdW": [0.2, 1.29, 0.6, 3.0, 4.7], "RPBE": [0.41, 1.07, 3.0, 4.9, 6.3], "bonds_at_the_saddle": "Mo–P 3.96 Å", "log10_prefactor": 14.3}, {"step": "Mo(PF3)4* → Mo(PF3)3* + PF3*", "rev-vdW-DF2": [-0.57, 0.35, 9.9, 10.5, 11.0], "r²SCAN+rVV10": [-0.57, 0.46, 8.8, 9.6, 10.2], "optB88-vdW": [-0.41, 0.31, 10.3, 10.9, 11.2], "RPBE": [-0.42, 0.23, 11.2, 11.6, 11.9], "bonds_at_the_saddle": "Mo–P 3.11 Å", "log10_prefactor": 13.6}, {"step": "Mo(PF3)3* → Mo(PF3)2* + PF3*", "rev-vdW-DF2": [0.2, 0.89, 4.8, 6.4, 7.5], "r²SCAN+rVV10": [0.29, 1.1, 2.5, 4.5, 6.0], "optB88-vdW": [0.21, 0.82, 5.5, 7.0, 8.1], "RPBE": [0.09, 0.76, 6.1, 7.5, 8.5], "bonds_at_the_saddle": "Mo–P 3.10 Å", "log10_prefactor": 14.2}, {"step": "Mo(PF3)2* → Mo(PF3)* + PF3*", "rev-vdW-DF2": [1.3, 1.4, -0.6, 1.8, 3.6], "r²SCAN+rVV10": [1.39, 1.6, -2.6, 0.3, 2.4], "optB88-vdW": [1.31, 1.37, -0.8, 1.7, 3.5], "RPBE": [1.33, 1.33, -0.9, 1.6, 3.4], "bonds_at_the_saddle": "Mo–P 3.56 Å", "log10_prefactor": 14.2}, {"step": "Mo(PF3)* → Mo* + PF3*", "rev-vdW-DF2": [1.21, 1.36, -0.5, 1.9, 3.6], "r²SCAN+rVV10": [1.28, 1.59, -3.1, -0.1, 2.0], "optB88-vdW": [1.22, 1.29, -0.5, 1.9, 3.5], "RPBE": [1.43, 1.43, -2.8, 0.0, 1.9], "bonds_at_the_saddle": "Mo–P 3.99 Å", "log10_prefactor": 13.8}, {"step": "PF3* → PF3(g)", "times": "6", "rev-vdW-DF2": [0.4, 0.4, 13.0, 13.1, 13.1], "r²SCAN+rVV10": [0.6, 0.6, 11.4, 12.3, 12.9], "optB88-vdW": [0.38, 0.38, 13.0, 13.1, 13.1], "RPBE": [-0.29, 0.0, 13.0, 13.1, 13.1], "log10_prefactor": 16.6}, {"step": "Mo* → Mo(s)", "reaction_energy_eV": {"rev-vdW-DF2": -0.7, "r²SCAN+rVV10": -0.64, "optB88-vdW": -0.71, "RPBE": -0.48}}, {"step": "1/2 Mo(s) + Si* → 1/2 MoSi2(s)", "times": "2", "reaction_energy_eV": {"rev-vdW-DF2": -0.72, "r²SCAN+rVV10": -0.85, "optB88-vdW": -0.66, "RPBE": -0.72}}]}, {"dose": "Si2Cl6", "sum": "Si2Cl6(g) → 6 Cl* + 2 Si*", "steps": [{"step": "Si2Cl6(g) → Si2Cl6*", "rev-vdW-DF2": [-0.58, 0.0, 4.7, 4.7, 4.6], "r²SCAN+rVV10": [-0.6, 0.0, 4.7, 4.7, 4.6], "optB88-vdW": [-0.73, 0.0, 4.7, 4.7, 4.6], "RPBE": [0.38, 0.38, -3.9, -3.0, -2.3]}, {"step": "Si2Cl6* → SiCl2SiCl3* + Cl*", "rev-vdW-DF2": [-1.52, 0.31, 8.9, 9.5, 9.9], "r²SCAN+rVV10": [-1.62, 0.45, 7.4, 8.2, 8.8], "optB88-vdW": [-1.53, 0.3, 8.9, 9.5, 9.9], "RPBE": [-1.38, 0.79, 3.8, 5.2, 6.3], "bonds_at_the_saddle": "Cl–Si 2.18 Å", "log10_prefactor": 12.2}, {"step": "SiCl2SiCl3* → SiCl3* + SiCl2*", "note": "Its top isn't a converged saddle, but is held where a learned potential's was.", "rev-vdW-DF2": [-0.51, 0.56, 6.4, 7.4, 8.1], "r²SCAN+rVV10": [-0.58, 0.67, 5.2, 6.4, 7.3], "optB88-vdW": [-0.43, 0.7, 4.9, 6.2, 7.1], "RPBE": [-0.37, 1.0, 1.7, 3.5, 4.8], "log10_prefactor": 12.3}, {"step": "SiCl3* → SiCl2* + Cl*", "rev-vdW-DF2": [-0.32, 0.23, 10.1, 10.5, 10.8], "r²SCAN+rVV10": [-0.35, 0.3, 9.3, 9.8, 10.2], "optB88-vdW": [-0.26, 0.34, 8.8, 9.5, 9.9], "RPBE": [-0.12, 0.61, 6.0, 7.1, 7.9], "bonds_at_the_saddle": "Cl–Si 2.62 Å", "log10_prefactor": 12.5}, {"step": "SiCl2* → SiCl* + Cl*", "times": "2", "rev-vdW-DF2": [-0.26, 0.29, 9.4, 10.0, 10.4], "r²SCAN+rVV10": [-0.31, 0.37, 8.6, 9.3, 9.8], "optB88-vdW": [-0.18, 0.32, 9.1, 9.7, 10.1], "RPBE": [-0.37, 0.32, 9.2, 9.8, 10.2], "bonds_at_the_saddle": "Cl–Si 2.32 Å", "log10_prefactor": 12.6}, {"step": "SiCl* → Cl* + Si*", "times": "2", "rev-vdW-DF2": [-0.59, 0.3, 9.5, 10.1, 10.4], "r²SCAN+rVV10": [-0.56, 0.52, 7.2, 8.1, 8.8], "optB88-vdW": [-0.61, 0.23, 10.3, 10.7, 11.0], "RPBE": [-0.62, 0.35, 9.0, 9.6, 10.1], "bonds_at_the_saddle": "Si–Cl 2.22 Å", "log10_prefactor": 12.7}]}, {"dose": "H2", "sum": "3 H2(g) + 6 Cl* → 6 HCl(g)", "steps": [{"step": "H2(g) → H2*", "times": "3", "rev-vdW-DF2": [-0.06, 0.0, 5.8, 5.7, 5.7], "r²SCAN+rVV10": [-0.06, 0.0, 5.8, 5.7, 5.7], "optB88-vdW": [-0.08, 0.0, 5.8, 5.7, 5.7], "RPBE": [0.02, 0.02, 5.8, 5.7, 5.7]}, {"step": "H2* → 2 H*", "times": "3", "rev-vdW-DF2": [-0.98, 0.7, 3.0, 4.2, 4.9], "r²SCAN+rVV10": [-1.19, 0.66, 3.4, 4.5, 5.2], "optB88-vdW": [-1.0, 0.76, 2.4, 3.6, 4.5], "RPBE": [-0.97, 0.78, 2.2, 3.4, 4.3], "bonds_at_the_saddle": "H–H 0.95 Å", "log10_prefactor": 10.3}, {"step": "Cl* + H* → HCl*", "times": "6", "rev-vdW-DF2": [1.75, 1.96, -7.1, -3.6, -1.1], "r²SCAN+rVV10": [1.94, 2.19, -9.5, -5.5, -2.7], "optB88-vdW": [1.8, 2.05, -8.0, -4.3, -1.7], "RPBE": [1.74, 2.02, -7.7, -4.0, -1.5], "bonds_at_the_saddle": "Cl–H 1.47 Å", "log10_prefactor": 13.7}, {"step": "HCl* → HCl(g)", "times": "6", "rev-vdW-DF2": [0.27, 0.27, 11.5, 11.9, 12.1], "r²SCAN+rVV10": [0.29, 0.29, 11.3, 11.7, 12.0], "optB88-vdW": [0.3, 0.3, 11.2, 11.6, 11.9], "RPBE": [-0.01, 0.0, 13.0, 13.1, 13.1], "log10_prefactor": 14.2}]}]}, "competing_reactions": {"fastest_steps_of_each_reactant_and_ligand": {"Mo(PF3)6*": [{"step": "Mo(PF3)6* → Mo(PF3)6(g)", "rev-vdW-DF2": [0.51, 0.51, 12.9, 13.1, 13.1], "r²SCAN+rVV10": [0.64, 0.64, 11.6, 12.5, 13.1], "optB88-vdW": [0.73, 0.73, 10.6, 11.7, 12.5], "RPBE": [-0.34, 0.0, 13.0, 13.1, 13.1], "log10_prefactor": 17.6}, {"step": "Mo(PF3)6* → Mo(PF3)5* + PF3*", "values": "as above"}], "Si2Cl6*": [{"step": "Si2Cl6* → Si2Cl6(g)", "rev-vdW-DF2": [0.58, 0.58, 11.4, 12.3, 12.9], "r²SCAN+rVV10": [0.6, 0.6, 11.3, 12.2, 12.8], "optB88-vdW": [0.73, 0.73, 9.8, 11.0, 11.8], "RPBE": [-0.38, 0.0, 13.0, 13.1, 13.1], "log10_prefactor": 17.4}, {"step": "Si2Cl6* → SiCl2SiCl3* + Cl*", "values": "as above"}, {"step": "Si2Cl6* → 2 SiCl3*", "note": "Its top isn't a converged saddle, but is held where a learned potential's was.", "rev-vdW-DF2": [-1.7, 0.51, 6.9, 7.8, 8.5], "r²SCAN+rVV10": [-1.85, 0.69, 5.0, 6.3, 7.2], "optB88-vdW": [-1.69, 0.52, 6.9, 7.8, 8.5], "RPBE": [-1.63, 0.99, 1.8, 3.6, 4.9], "log10_prefactor": 12.3}], "H2*": [{"step": "H2* → H2(g)", "rev-vdW-DF2": [0.06, 0.06, 11.5, 11.4, 11.4], "r²SCAN+rVV10": [0.06, 0.06, 11.5, 11.5, 11.4], "optB88-vdW": [0.08, 0.08, 11.3, 11.3, 11.2], "RPBE": [-0.02, 0.0, 12.3, 12.1, 12.0], "log10_prefactor": 12.0}, {"step": "H2* → 2 H*", "values": "as above"}], "PF3*": [{"step": "PF3* → PF3(g)", "values": "as above"}, {"step": "PF3* → PF2* + F*", "rev-vdW-DF2": [-1.21, 0.04, 12.2, 12.2, 12.3], "r²SCAN+rVV10": [-1.17, 0.08, 11.7, 11.9, 12.0], "optB88-vdW": [-1.32, 0.05, 12.0, 12.1, 12.2], "RPBE": [-1.53, 0.04, 12.2, 12.2, 12.3], "bonds_at_the_saddle": "P–F 1.75 Å", "log10_prefactor": 12.6}]}, "the_precursor_alone": {"about": "One dose and purge of the precursor on the clean face at 400 °C, in rev-vdW-DF2's simulation.", "gases_given_off_less_taken_up_per_nm2": {}, "left_on_each_nm2": {}}, "by_thermodynamics": {"about": "Each reactant's most favourable overall reaction by itself or with the film, whatever its rate, among the calculated solids and this network's gases, by rev-vdW-DF2's free energy at 300 °C.", "Mo(PF3)6": {"reaction": "9/4 MoSi2(s) + Mo(PF3)6(g) → 11/4 MoP2(s) + 1/2 MoP(s) + 9/2 SiF4(g)", "electronic energy, and free energy at 200, 300 and 400 °C with each gas at 1 bar, in eV": {"rev-vdW-DF2": [-14.17, -16.69, -17.16, -17.63], "r²SCAN+rVV10": [-14.27, -16.79, -17.26, -17.73], "optB88-vdW": [-14.75, -17.27, -17.74, -18.21], "RPBE": [-13.53, -16.05, -16.52, -16.99]}, "agreement": "The functionals agree on the sign at 300 °C, where they differ by up to 1.22 eV, or 7% of its mean size."}, "Si2Cl6": {"reaction": "Si2Cl6(g) → 1/2 Si(s) + 3/2 SiCl4(g)", "electronic energy, and free energy at 200, 300 and 400 °C with each gas at 1 bar, in eV": {"rev-vdW-DF2": [-0.11, -0.37, -0.41, -0.46], "r²SCAN+rVV10": [-0.16, -0.42, -0.46, -0.51], "optB88-vdW": [-0.07, -0.33, -0.38, -0.42], "RPBE": [-0.11, -0.38, -0.42, -0.47]}, "agreement": "The functionals agree on the sign at 300 °C, where they differ by up to 0.08 eV, or 19% of its mean size."}, "H2": "none"}, "decomposition_in_the_gas": {"method": "Single points in Gaussian bases in our DFT code, on PBE0-D3(BJ) structures, for the single steps that a search with the learned potential OrbMol-v2 found likeliest. Saddles have transition-state theory's rates, and bonds that break without one a ceiling, from rejoining at every collision. The rates are for 10 Pa of the vapour in 100 Pa of N2, and are forward ones alone, so less is lost where the products rejoin. Surfaces, chains and routes of several steps aren't counted, and can be far faster. Against 5 measured rates of silanes' and aluminium alkyls' eliminations at high pressure, the rates were off by a mean factor of 18.1 in ωB97M-V, 19.8 in PBE0-D3(BJ) and 86.0 in r²SCAN-D4. As free-energy barriers, in ωB97M-V, 8 differences between them of over 0.2 eV (0.68 on average) were 29% off, and 100% had the right sign. So ωB97M-V missed our pass mark (tenfold, with differences under 50% off and 85% right in sign). No transition metal's rate was checked, nor the slowing at low pressure. These rates aren't in the simulation.", "Mo(PF3)6": {"fastest_at_400_°C": "Mo(PF3)6 → Mo(PF3)5 + PF3", "log10 of a ceiling on the calculated channels' forward rate per second at 200, 300 and 400 °C": {"ωB97M-V": [0.9, 4.5, 6.5], "PBE0-D3(BJ)": [0.1, 3.7, 6.2], "r²SCAN-D4": [0.7, 4.3, 6.5], "ωB97M(2)": [-0.1, 3.6, 6.1]}}, "Si2Cl6": {"fastest_at_400_°C": "Si2Cl6 → SiCl4 + SiCl2", "log10 of the calculated channels' forward rate per second at 200, 300 and 400 °C": {"ωB97M-V": [-7.2, -3.5, -1.0], "PBE0-D3(BJ)": [-7.7, -3.9, -1.3], "r²SCAN-D4": [-7.7, -4.0, -1.3], "ωB97M(2)": [-8.3, -4.4, -1.7], "CCSD(T)": [-8.8, -4.8, -2.1]}}, "H2": {"fastest_at_400_°C": "H2 → 2 H", "log10 of a ceiling on the calculated channels' forward rate per second at 200, 300 and 400 °C": {"ωB97M-V": [-39.8, -31.6, -25.8], "PBE0-D3(BJ)": [-38.0, -30.1, -24.5], "r²SCAN-D4": [-39.4, -31.3, -25.6], "ωB97M(2)": [-39.8, -31.6, -25.8], "CCSD(T)": [-40.2, -31.9, -26.1]}}}}, "simulated_growth": {"about": "Simulated every 25 °C. Growth is the metal's atoms a nm² in the last cycle, and counts from 0.15. It's unlimited, as in chemical vapour deposition, if it's over 30 or if a dose of the precursor by itself still deposits over a quarter as much after 200 to 1,900 s of it, on the shared steps, which lack any traps or routes that this cycle's add. That deposit may then still be changing, by tenfold or more. What one reactant deposits otherwise is named at about that share, and etching is a net loss of the metal. Such rates assume an endless supply of gas. Self-limited growth needn't be saturated, since the cycle may clear the residues that stop a reactant by itself. A window is where growth is self-limited, the metal's share of the deposit is within 9 at.% of the film's, the precursor doesn't go on depositing with its residues, and no foreign solid is named. One is named only if it's favoured at the end of every dose (in unlimited growth, of the precursor's), among the elements and the incomplete set of compounds, nearly all binary, that were calculated. The face also has to hold over one atom a nm² of each of its foreign elements, even if only in whole ligands, so a solid may be favoured within a window too. Of several, the one that gains most for each of its atoms is named, though another may be more stable. All four functionals put every checked deposition from a halide, a carbonyl or RuO4 too far uphill, by about half of its enthalpy's mean size, so a lack of growth, or etching, may be false even where they agree.", "rev-vdW-DF2": {"outcomes": {"50 to 650 °C": "no growth of MoSi2"}, "°C": [100, 150, 200, 250, 300, 350, 400], "Mo in a cycle": [0, 0, 0, 0, 0, 0, 0], "Si in a cycle": [0, 0, 0, 0, 0, 0, 0], "Mo from the precursor alone": [0, 0, 0, 0, 0, 0, 0], "still_changing_in_the_last_cycle": "575 °C", "at_400_°C_where_the_cycles_give_no_growth": {"left_on_each_nm2": {"Cl*": 2.0, "Si*": 1.4, "H*": 0.088}, "most_limiting_step": "Mo(PF3)6* → Mo(PF3)5* + PF3*, in the dose and purge of Mo(PF3)6. Its barrier on the bare face is 1.35 eV. Made ten times faster both ways, it raises the growth a few cycles later from 7.5e-07 to 7.5e-06, the most of 23 tried that pile up no residue. Over the last 20 of 200 more cycles the mean growth is 7.5e-06 with that haste, and 7.5e-07 without."}}, "r²SCAN+rVV10": {"outcomes": {"50 to 650 °C": "no growth of MoSi2"}, "°C": [100, 150, 200, 250, 300, 350, 400], "Mo in a cycle": [0, 0, 0, 0, 0, 0, 0], "Si in a cycle": [0, 0, 0, 0, 0, 0, 0], "Mo from the precursor alone": [0, 0, 0, 0, 0, 0, 0], "at_400_°C_where_the_cycles_give_no_growth": {"left_on_each_nm2": {"Si*": 3.5, "Cl*": 1.4, "H*": 0.65}, "most_limiting_step": "Mo(PF3)6* → Mo(PF3)5* + PF3*, in the dose and purge of Mo(PF3)6. Its barrier on the bare face is 1.48 eV. Made ten times faster both ways, it raises the growth a few cycles later from 7.1e-07 to 7.1e-06, the most of 25 tried that pile up no residue. Over the last 20 of 200 more cycles the mean growth is 7.1e-06 with that haste, and 7.1e-07 without."}}, "optB88-vdW": {"outcomes": {"50 to 650 °C": "no growth of MoSi2"}, "°C": [100, 150, 200, 250, 300, 350, 400], "Mo in a cycle": [0, 0, 0, 0, 0, 0, 0], "Si in a cycle": [0, 0, 0, 0, 0, 0, 0], "Mo from the precursor alone": [0, 0, 0, 0, 0, 0, 0], "still_changing_in_the_last_cycle": "475 °C", "at_400_°C_where_the_cycles_give_no_growth": {"left_on_each_nm2": {"Cl*": 4.0, "H*": 0.26}, "most_limiting_step": "Mo(PF3)6* → Mo(PF3)5* + PF3*, in the dose and purge of Mo(PF3)6. Its barrier on the bare face is 1.25 eV. Made ten times faster both ways, it raises the growth a few cycles later from 0.00018 to 0.0018, the most of 19 tried that pile up no residue. Over the last 20 of 200 more cycles the mean growth is 0.0013 with that haste, and 0.00017 without."}}, "RPBE": {"outcomes": {"50 to 650 °C": "no growth of MoSi2"}, "°C": [100, 150, 200, 250, 300, 350, 400], "Mo in a cycle": [0, 0, 0, 0, 0, 0, 0], "Si in a cycle": [0, 0, 0, 0, 0, 0, 0], "Mo from the precursor alone": [0, 0, 0, 0, 0, 0, 0], "at_400_°C_where_the_cycles_give_no_growth": {"left_on_each_nm2": {"H*": 0.22}}}, "rev-vdW-DF2, if every adsorbate crowds every other": {"50 to 650 °C": "no growth of MoSi2"}, "rev-vdW-DF2, if a metal atom can join or leave the film with one halogen, as at a kink": {"50 to 650 °C": "no growth of MoSi2"}}, "one_simulated_cycle": {"about": "Cycle 100 of rev-vdW-DF2's simulation at 400 °C, on each nm². Only the largest amounts are given.", "doses": [{"dose": "Mo(PF3)6", "gases_given_off_less_taken_up": {"H2(g)": 0.021, "HCl(g)": 0.012}, "left_after_its_purge": {"Cl*": 2.0, "Si*": 1.4}, "change_in_solids": {}}, {"dose": "Si2Cl6", "gases_given_off_less_taken_up": {"SiCl2(g)": 0.6, "Si2Cl6(g)": -0.32, "HCl(g)": 0.019}, "left_after_its_purge": {"Cl*": 2.7, "Si*": 1.4}, "change_in_solids": {}}, {"dose": "H2", "gases_given_off_less_taken_up": {"HCl(g)": 0.6, "H2(g)": -0.34, "SiCl2(g)": 0.029}, "left_after_its_purge": {"Cl*": 2.0, "Si*": 1.4, "H*": 0.088}, "change_in_solids": {}}]}, "simulated_window_up_to_400_°C": {"rev-vdW-DF2": "none", "r²SCAN+rVV10": "none", "optB88-vdW": "none", "RPBE": "none", "agreement": "No functional has one.", "rev-vdW-DF2, if every adsorbate crowds every other": "none", "rev-vdW-DF2, if a metal atom can join or leave the film with one halogen, as at a kink": "none"}}